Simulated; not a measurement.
{"film": "amorphous In–Ga oxide (In:Ga = 2:1)", "defect": "an oxygen vacancy", "series": "Oxygen vacancies in amorphous In–Ga oxide (In:Ga = 2:1), from site to site", "method": "Plane-wave PAW DFT in our DFT code, at the one k-point (¼, ¼, ¼) and at the film's own fixed lattice. r²SCAN found the structures, with the middle of a smooth cutoff at 330 eV in the searches and then at 540 eV. HSE06, DD-PBE0 and HISS are single points at those structures, at 510 eV. DD-PBE0 has 1/ε∞ = 0.259 of exact exchange, by the film's calculated ε∞, and HISS is a double range-separated hybrid. An even number of electrons was relaxed without spin, and then tested for a lower magnetic state in r²SCAN, but in the hybrids only at saddles with a narrow gap. \"HSE06, relaxed\" is no single point, but has each structure converged again in HSE06. At each charge DFT relaxed starting structures about the site, and for a full shell that stayed there a learned potential proposed more. The lowest form at the site was taken, which needn't be the lowest in the cell. Where hops were searched, it then settled, step by step, into any lower minimum that it reaches with its electrons kept, either over less than 0.2 eV or, if that minimum is no hop away, by a way no higher than its lowest hop. Values are for the settled form unless they say otherwise. A vacancy lies at that O site of the perfect film which is left over when all O are matched to those by the least movement, so it can move while trapped electrons stay on some of the same metals. An ionised one often settles at another site, and its main level then includes that move. Annealing, which wasn't done, would let an ionised one find lower sites and the glass close up further about it, and so raise its levels. A formation energy has the Fermi level at the conduction edge, counts O from ½O₂ and H from ½H₂ at rest, and has Kumagai and Oba's correction for a charge's images. A level (q/q′) is the Fermi level at which those charges tie. Levels are counted from the same method's conduction edge in the perfect cell, with its atoms at rest, so a negative one is in the gap and a positive one in the band. That edge is at Γ, from a 2×2×2 mesh. Electrons that spread over more than a quarter of the atoms are the band's, and give no value. Atoms' shares and charges, lengths and harmonic wavenumbers are r²SCAN's. A free energy adds the ideal gas and three modes for each atom that comes or goes, and no other change in the film's vibrations or edges. To see whether the glass itself had relaxed, each full shell's form was undone, with any missing O put back in the best of up to 25 holes. A form one hop away wasn't, and may include such a gain. It's the end of one of the lowest few hops, and others may end lower. In, Ga and Zn count as bonded to O within 2.65, 2.35 and 2.5 Å, and to H within 2.45, 2.2 and 2.25. A bond to O is broken or made if it passes that by 0.15 Å on both sides. Coordinates are in Å from the O, the vacant site, the H or the middle of two H.", "film's_making": "The film is modelled by 8 cubic, periodic and stoichiometric cells of 180 atoms, with no surface and no hydrogen of their own. A learned potential cooled each from a melt, at 10 K/ps from 1,900 to 700 K, at no pressure. r²SCAN relaxed the cells to zero pressure, though a cube keeps a shear stress of about 1 GPa, and aged them: it put a vacancy (neutral, and +2) or a proton at each O, or a hydride beside each metal atom, relaxed, undid that and relaxed again, and kept any form that was over 0.04 eV lower with no O–O or metal–metal bond. A wider search can still find lower ones. A sputtered or ALD film isn't made so, and its structure may differ.", "known_errors": "At 34 sites r²SCAN's search was repeated with twice the effort and another seed. Of their 60 forms, 49 kept their energy within 0.05 eV. Seven came out lower, by up to 0.4 eV (about 30% of r²SCAN's gap), and four higher, by up to 0.75. Forms in five compositions were relaxed again in cells eight times as large, in r²SCAN at the lower cutoff and with no new search. Some bare vacancies then gave their electrons to the band, and fell by 0.4 to 1.5 eV (30% of r²SCAN's gap or more), so the small cell can hold forms that a film wouldn't. They were all three neutral ones whose filled level lay within 0.3 eV of the conduction edge, three of 13 from there to 0.7, and seven of nine at +1 within 0.6, but none of 13 deeper forms. With electrons kept at the defect, 39 levels moved by 0.05 eV (root mean square; 4% of that gap), and 81 formation energies by 0.06, but 20 others, in which more than five atoms move over 0.5 Å, by 0.18 (15%). At the same structures, 16 r²SCAN levels differed in VASP by 0.04 eV, and 40 formation energies by 0.07 (root mean squares; 3 and 5% of the gap). From each method's conduction edge, 29 levels lay on average 0.57 eV higher in r²SCAN than in the RPA with G₀W₀'s edge, and 0.40 higher in HSE06 (19 and 14% of G₀W₀'s gap). DD-PBE0's and HISS's differed from the RPA's by 2 and 5% of it (root mean squares), though their gaps are 17% wider. Where the ionised vacancy barely stays at its site, how far it settles depends on the search. ", "lab_check": "We found no measured thermodynamic level or formation energy of this defect in an amorphous film, so those and their trends with composition are unchecked. In crystalline ZnO, each method makes the vacancy deep, with no stable +1 charge, as is observed. Its filled level's depth there was 32% (1.0 eV) less than its absorption peak's energy in HSE06, which misses our bar of 0.8 eV, and 9 to 11% less in DD-PBE0 and HISS. With no bar set, 53 neutral vacancies' filled levels in amorphous InGaZnO₄ were compared with the mean optical depths of states in two sorts of transistor, which were put down to vacancies only by comparison with DFT. On average HSE06's were 17 and 31% too shallow, DD-PBE0's 36 and 13% too deep, and HISS's within 15%. HSE06's gap of amorphous InGaZnO₄ is 21% under measured ones, and DD-PBE0's and HISS's are 8 to 9% over.", "cell": {"atoms": "In48 Ga24 O108", "side_Å": 13.25, "film's_density_g/cm³": 6.44}, "site": "cell 1, site 125 (InGa2), an O that was chosen at random, apart from its cell's others, but its defect then led to a lower form of the cell, in which it needn't be a typical one", "that_O_in_the_perfect_film": {"its_metals_(and_how_many_O_each_has)": "Ga at 1.86 Å (4 O), Ga at 1.96 Å (5 O), In at 2.27 Å (6 O)", "Bader_charge_e": -1.32, "electron's_potential_energy_over_the_mean_at_O_eV": 0.02, "atoms_within_3.5_Å_xyz": "O 0.00 0.00 0.00; Ga 0.83 0.46 1.60; Ga -0.31 -1.76 -0.81; In -0.47 1.21 -1.86; O -0.63 -0.83 -2.43; O 0.88 -2.77 0.16; O 2.38 -0.59 1.69; O -0.49 2.91 -0.70; O -2.20 -2.12 -0.31; O -2.67 1.39 -0.82; O 1.60 2.08 1.94; O -0.02 0.16 3.29; O -1.14 2.52 1.86; Ga 2.49 -2.15 0.73; In -3.38 -0.46 -0.04; Ga -2.05 2.72 0.31"}, "cell's_gap_eV": {"r²SCAN": 1.41, "HSE06": 2.45, "DD-PBE0": 3.23, "HISS": 3.43, "HSE06, relaxed": 2.52}, "calculated_static_permittivity_in_the_correction": 14.8, "charges": [{"charge": "+2", "starting_structures": "28, of which 19 went to another place or bonding", "film's_change": {"furthest_move": "O by 1.65 Å", "move_over_0.5_Å": "12 O, 4 In and 3 Ga", "bonds_broken": "7 In–O and 2 Ga–O", "bonds_made": "11 In–O and 4 Ga–O"}, "atoms_within_3.5_Å_xyz": "O 1.00 -0.27 -1.76; Ga 0.81 0.79 2.03; Ga -0.02 -1.86 -1.46; In -0.72 1.10 -2.05; O -1.50 -0.90 -2.03; O 0.73 -2.60 0.03; O -0.54 2.61 -0.64; O 2.19 -0.36 1.61; O -0.77 1.97 1.82; Ga -2.09 2.26 0.48; Ga 2.31 -2.00 0.71; O -2.72 1.25 -0.99; In -3.40 -0.66 -0.25; Ga 2.50 0.65 -2.33", "formation_energy_eV": {"r²SCAN": 3.26, "HSE06": 3.43, "DD-PBE0": 4.14, "HISS": 4.58}, "of_which_the_images'_correction_in_r²SCAN_eV": 0.34, "a_lower_form_one_hop_away": {"hop": "the vacancy moves", "barrier_in_r²SCAN_eV": 0.25, "formation_energy_eV": {"r²SCAN": 2.52, "HSE06": 2.66, "DD-PBE0": 3.36, "HISS": 3.74, "HSE06, relaxed": 2.76}}}, {"charge": "+1", "starting_structures": "5, of which 2 gave electrons to the conduction band", "trapped_electrons": {"of_the_highest_filled_level": "Ga with 3 O has 33% (and gains 0.46 e)"}, "film's_change": {"furthest_move": "Ga by 1.01 Å", "move_over_0.5_Å": "1 Ga, 1 In and 2 O", "bonds_broken": "2 In–O and 1 Ga–O", "bonds_made": "3 In–O and 1 Ga–O"}, "trapped_electrons'_Kohn–Sham_level_eV": {"r²SCAN": -0.14, "HSE06": -0.43, "DD-PBE0": -1.1, "HISS": -0.82, "HSE06, relaxed": -0.57}, "formation_energy_eV": {"r²SCAN": 3.71, "HSE06": 3.82, "DD-PBE0": 4.2, "HISS": 4.63, "HSE06, relaxed": 3.86}, "of_which_the_images'_correction_in_r²SCAN_eV": 0.1}, {"charge": "0", "starting_structures": "31, of which 12 gave electrons to the conduction band", "trapped_electrons": {"of_the_highest_filled_level": "Ga with 3 O has 25% (and gains 0.69 e), In with 4 O has 16% (and gains 0.49 e)", "closest_of_those_metals": "Ga–In at 3.05 Å, against 3.76 in the perfect film"}, "film's_change": {"furthest_move": "O by 1.03 Å", "move_over_0.5_Å": "4 O, 1 Ga and 2 In", "bonds_broken": "2 In–O and 1 Ga–O", "bonds_made": "2 In–O and 2 Ga–O"}, "atoms_within_3.5_Å_xyz": "In -0.50 1.16 -1.20; Ga 0.75 0.56 1.52; O -1.19 -0.86 -1.57; Ga 0.30 -1.96 -1.51; O 0.94 -2.71 0.01; O 2.33 -0.51 1.64; O -2.79 1.43 -0.64; O 1.66 -1.15 -2.53; O -0.06 0.15 3.26; O -0.75 3.14 -0.59; Ga 2.50 -2.10 0.73; In -3.31 -0.56 0.00; O 1.58 2.12 2.11; O -1.23 2.57 1.93", "trapped_electrons'_Kohn–Sham_level_eV": {"r²SCAN": -0.65, "HSE06": -1.17, "DD-PBE0": -1.89, "HISS": -1.69, "HSE06, relaxed": -1.3}, "formation_energy_eV": {"r²SCAN": 3.98, "HSE06": 3.72, "DD-PBE0": 3.75, "HISS": 4.05, "HSE06, relaxed": 3.73}}], "level_(+2/0)_from_the_conduction_edge_eV": {"r²SCAN": 0.36, "HSE06": 0.14, "DD-PBE0": -0.2, "HISS": -0.27}, "that_level_with_the_lower_forms_one_hop_away_eV": {"r²SCAN": 0.73, "HSE06": 0.53, "DD-PBE0": 0.19, "HISS": 0.15, "HSE06, relaxed": 0.48}, "stable_charge_at_the_conduction_edge,_before_any_hop": {"r²SCAN": "+2", "HSE06": "+2", "DD-PBE0": "0", "HISS": "0"}, "those_methods_agree_on_it": false, "levels_with_every_charge_at_the_chosen_site_eV": {"(+2/+1)": {"r²SCAN": 0.45, "HSE06": 0.38, "DD-PBE0": 0.06, "HISS": 0.05}, "(+1/0)": {"r²SCAN": 0.27, "HSE06": -0.09, "DD-PBE0": -0.45, "HISS": -0.59, "HSE06, relaxed": -0.14}}, "correlation_energy_U_there,_the_second_electron's_level_less_the_first's_eV": {"r²SCAN": -0.19, "HSE06": -0.48, "DD-PBE0": -0.51, "HISS": -0.64}, "notes": ["Adding this defect and undoing it lowered the cell by 0.28 eV in r²SCAN, so the search began again from the lower cell, in which the chosen O may have moved, and all values are counted from that.", "At charge +2, relaxing in HSE06 led to another structure, with a move of 0.7 Å, so that has no value.", "At charge +2, the film doesn't go back once the defect is undone, but in r²SCAN stays 0.11 eV over where it began.", "At charge +1, in r²SCAN, HSE06 and relaxed HSE06, the highest filled level lies over the conduction edge or within 0.6 eV of it, so in a larger cell the band may take its electrons.", "At charge 0, r²SCAN's search found a way under 0.2 eV high on which it gives electrons to the conduction band.", "At charge 0, the film doesn't go back once the defect is undone, but in r²SCAN stays 0.17 eV over where it began.", "In DD-PBE0 and HISS, the other charge is the stable one after that hop."], "note_on_the_runs": "A run of rough relaxations has up to four, with the time of all and the steps of the longest.", "run_times": ["rough r²SCAN relaxations of a search, in our DFT code, 75 runs (179 to 180 atoms): 59 to 989 s each on 8 vCPUs (AMD EPYC, Intel Xeon).", "relaxations with a learned potential, and not DFT, 5 runs (179 atoms): 3 to 8 s each on one shared H100.", "r²SCAN relaxation and single point, in our DFT code, 8 runs (179 to 180 atoms): 169 to 483 s each on 8 vCPUs (AMD EPYC, Intel Xeon).", "rough r²SCAN relaxations of a search, in our DFT code, 12 runs (179 to 180 atoms): 180 to 2,174 s each on 4 vCPUs (AMD EPYC, Intel Xeon).", "single points in HSE06, DD-PBE0, HISS, with the search for lower states, in our DFT code, 3 runs (179 atoms): 46 to 88 s each on one H100.", "HSE06 relaxation and single point, in our DFT code, 4 runs (179 to 180 atoms): 23 to 41 s each on one H100.", "the molecule O₂ in each method, in our DFT code (2 atoms): 82 s on one H200.", "r²SCAN force constants by finite differences, in our DFT code (180 atoms): 519 s on 8 vCPUs (Intel Xeon).", "rough r²SCAN relaxations of a search, in our DFT code (180 atoms): 18 s on one H200.", "single points in HSE06, DD-PBE0, HISS, with the search for lower states, in our DFT code (180 atoms): 958 s on 16 vCPUs (Intel Xeon).", "single points in r²SCAN, HSE06, DD-PBE0, HISS, with the search for lower states, in our DFT code (180 atoms): 141 s on one H100.", "single points in HSE06, with the search for lower states, in our DFT code (180 atoms): 43 s on one H100.", "r²SCAN relaxation and single point, in our DFT code (180 atoms): 16 s on one H200."]}